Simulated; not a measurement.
{"formula": "Rb2PbPuS4", "space_group": "P2/m", "property": "magnetic ordering temperature, exchange couplings and magnons", "method": {"name": "r²SCAN+rVV10 fit to collinear orders' energies, with a classical Monte Carlo", "program": "The DFT code and UppASD 6.0.2", "known_error": "Our tests had too few crystals with such spins to give its error."}, "notes": ["The couplings are from the energies of collinear orders, with the relaxed crystal held. 16 runs were made, in cells of up to 32 atoms. The k-meshes have 20 to 48 points.", "The Curie–Weiss temperature is much rougher than an ordering temperature, and can have the wrong sign where couplings compete.", "With the same couplings, quantum spins S would have mean-field and Curie–Weiss temperatures (S + 1)/S times as large as these classical ones.", "The remaining notes are on the crystal's structure and ground state.", "A partly filled 5f shell has several states in r²SCAN, and a calculation can end in one that is up to 0.1 eV per atom above the lowest, with another gap and another ranking of the magnetic orders.", "r²SCAN puts the filled 5f levels of plutonium too high and the empty ones too low, so the real gap may be much wider than r²SCAN's.", "r²SCAN+rVV10 can choose the wrong magnetic order, or give one to a crystal that really has none."], "caution": "Some of these results are doubtful; see the notes after them.", "values": {"neel_temperature_K": null}, "structure": {"cell": {"a": 7.307, "b": 4.178, "c": 7.886, "beta": 107.47}, "sites": [["Rb", "1a", 0, 0, 0], ["Rb", "1e", 0.5, 0.5, 0], ["Pb", "1f", 0, 0.5, 0.5], ["Pu", "1g", 0.5, 0, 0.5], ["S", "2m", 0.2616, 0, 0.6991], ["S", "2n", 0.2889, 0.5, 0.3069]], "relaxed_in": "r²SCAN+rVV10", "starting_structure": "a calculated one from the Alexandria database"}, "ground_state": {"method": "r²SCAN+rVV10", "program": "dft", "energy_above_hull_meV_per_atom": 0, "magnetic_order": "antiferromagnetic"}, "notes_on_the_results": {"notes": ["Because of the f moments of Pu, none of the figures below is given as a value.", "They are fitted to E = −Σ J e·e over pairs of unit vectors, so a positive J favours parallel spins. There are 5 couplings, out to 8.4 Å, which take in those of longer bonds. Of the couplings, 2 are too small to tell from none, and taken as none. The fit misses the energies by 0.04 meV per spin, where those energies span 7.0 meV per spin. The spins are Pu 4.0 μB, by the orders' net moments. Spin–orbit coupling is left out, and the functional describes the f moments of Pu badly, so what follows may be far from the truth.", "The chief couplings in meV, each with the first atom's number of such neighbours and how their spins lie: Pu–Pu +2.72 (2 at 4.18 Å, parallel), −0.77 (2 at 7.31 Å, opposed), +0.24 (2 at 8.36 Å, parallel).", "All of one atom's couplings add up to: Pu +7.45 meV. In such a sum each counts as positive where it favours this order. In the model, parallel spins lie 1.5 meV per spin above this order, with the structure held.", "In the model this order is stable against every small turn, so no spiral, canting or other order lies lower.", "In a classical Monte Carlo (UppASD) it orders at 11 K, against 29 K in mean field. In one direction its order has next to no stiffness, since its layers or chains are hardly coupled or since couplings cancel, and a lone layer or chain of such spins never quite orders. So the Monte Carlo's figure is only an estimate: the temperature at which the order spreads across the finite sample that was simulated, or across one of its layers. Whether and where the real crystal orders would depend on its anisotropy and on quantum fluctuations, which are left out. The Curie–Weiss temperature is +17 K for these classical spins.", "Magnons, by UppASD's linear spin-wave theory without anisotropy: their band is 6.2 meV wide, and long waves travel at 1.1 km/s in the fastest direction. The long waves' speed in the slowest direction couldn't be settled.", "The remaining notes are on the crystal's structure and ground state.", "The ground state's moments on plutonium are the spins alone, without the orbital moments that spin–orbit coupling brings. The real moments on plutonium, and their order, may be quite different, or they may vanish."]}, "run_times": {"this_property": ["r²SCAN+rVV10 single point, 16 runs (spin-polarised): from 40 s (16 atoms, 40 k-points) to 2.9 min (32 atoms, 20 k-points) on 16 vCPUs (Intel Xeon), summing to 21 min.", "UppASD, classical Heisenberg Monte Carlo temperature scan with the model's ground state and spin waves (2 spins and 6 couplings per cell, supercells of some thousands of spins): 13 s on 16 vCPUs (Intel Xeon).", "Together these used 5.8 vCPU-hours."]}}